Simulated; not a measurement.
{"formula": "Mg2Ir2Ga", "space_group": "Immm", "property": "Bader charges", "method": {"name": "r²SCAN, with Bader's analysis of the density", "program": "our DFT code", "known_error": "In our tests on over 100 crystals, our DFT code's and VASP's mean charges of an element differed by 0.01 e in the median, and by about 0.3 e at most, in perchlorates, where our DFT code's match a calculation with all the electrons."}, "notes": ["A Bader charge is not an oxidation state: in a salt it's usually smaller, and in an alloy it also counts how the atoms share the space.", "Our own script averages the atoms' charges, and gives any maximum of the density on a bond between two like atoms of a non-metal or metalloid to those atoms.", "Electrons between the atoms, as in an electride, count as an atom's unless the density has a maximum there.", "The values leave out spin–orbit coupling."], "caution": "The crystal's structure or ground state is in some doubt; see the notes after the results.", "structure": {"cell": {"a": 3.893, "b": 5.585, "c": 7.757}, "sites": [["Mg", "4i", 0, 0, 0.2988], ["Ir", "4g", 0, 0.2722, 0], ["Ga", "2b", 0, 0.5, 0.5]], "relaxed_in": "r²SCAN", "starting_structure": "a calculated one from the Alexandria database"}, "values": {"mean_charges_e": {"Mg": 1.61, "Ir": -1.81, "Ga": 0.39}, "mean_basin_volumes_Å3": {"Mg": 5.8, "Ir": 28.8, "Ga": 14.9}}, "ground_state": {"method": "r²SCAN", "program": "our DFT code", "energy_above_hull_meV_per_atom": 36, "magnetic_order": "none"}, "notes_on_the_results": {"notes": ["The remaining notes are on the crystal's structure and ground state.", "The crystal lies 36 meV per atom above another structure of this formula, one from OQMD in space group P4/mbm."]}, "run_times": {"this_property": ["Our DFT code, r²SCAN single point with Bader charges (5 atoms, 1,215 k-points): 20 s on 4 vCPUs (AMD EPYC)."]}}